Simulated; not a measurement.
{"formula": "C4H4N2O2", "space_group": "Pbca", "property": "electric field gradients and quadrupole couplings", "method": {"name": "r²SCAN+rVV10", "program": "dft", "known_error": "In our tests on 74 crystals, 83 quadrupole couplings of various elements lay typically 10% from the measured ones, and within 25% four times in five, though small ones can be far off."}, "notes": ["The gradients are for atoms at rest. Vzz is the tensor's principal value of largest size. A coupling is the size of eQVzz/h, for the isotope's tabulated quadrupole moment Q (Stone, IAEA, INDC(NDS)-0833, 2021). A site's number counts its element's sites in the structure's order.", "Our tests had no ²H, and no ¹⁴N in a molecule. Where water or a CH₃, NH₃ or NH₄ group turns, a measured coupling is an average, and can be far smaller.", "The remaining notes are on the crystal's structure and ground state.", "In a crystal of molecules, the gap in r²SCAN+rVV10 was typically 35 to 45% narrower than by G₀W₀ in our tests."], "caution": "Some of these results are doubtful; see the notes after them.", "values": {"sites": {"C1": {"Vzz_1e21_V_per_m2": -2.73, "asymmetry": 0.85}, "C2": {"Vzz_1e21_V_per_m2": -3.99, "asymmetry": 0.01}, "H1": {"Vzz_1e21_V_per_m2": 3.39, "asymmetry": 0.18, "isotope": "2H", "quadrupole_coupling_size_MHz": 0.234, "highest_NQR_line_MHz": 0.186}, "H2": {"Vzz_1e21_V_per_m2": 2.54, "asymmetry": 0.04, "isotope": "2H", "quadrupole_coupling_size_MHz": 0.176, "highest_NQR_line_MHz": 0.134}, "O": {"Vzz_1e21_V_per_m2": 17.2, "asymmetry": 0.91, "isotope": "17O", "quadrupole_coupling_size_MHz": 10.7, "highest_NQR_line_MHz": 2.86}, "N": {"Vzz_1e21_V_per_m2": -7.37, "asymmetry": 0.15, "Vzz_axis": "towards a neighbouring C", "isotope": "14N", "quadrupole_coupling_size_MHz": 3.64, "highest_NQR_line_MHz": 2.86}}}, "structure": {"cell": {"a": 6.164, "b": 10.707, "c": 6.981}, "sites": [["C", "8c", 0.0984, 0.0119, 0.0671], ["C", "8c", 0.2017, 0.6089, 0.6082], ["H", "8c", 0.0935, 0.1531, 0.2352], ["H", "8c", 0.2186, 0.0681, 0.9901], ["O", "8c", 0.0317, 0.0687, 0.2373], ["N", "8c", 0.2207, 0.2034, 0.6464]], "relaxed_in": "r²SCAN+rVV10", "starting_structure": "a measured one from the Crystallography Open Database"}, "ground_state": {"method": "r²SCAN+rVV10", "program": "dft", "energy_above_hull_meV_per_atom": 373, "magnetic_order": "none"}, "notes_on_the_results": {"notes": ["Among the atoms of N, Vzz lies along 4 different directions.", "By Löwdin's projections, N's p orbital along the axis of Vzz holds 1.48 electrons, and the two across it 1.13 each on average. These counts move charge from anions to cations, so they compare only between sites with like neighbours, and to about 0.03 electron. In our tests such counts followed large changes of a gradient, but not always those of about 10%.", "Where the asymmetry is near 1, Vzz's sign and axis say little.", "The remaining notes are on the crystal's structure and ground state.", "Its volume ends 6% smaller than in the measured structure from which it began. The calculation leaves out thermal and zero-point expansion.", "Another structure of this formula, a measured one (COD 2233232) in space group Pna2_1, made of separate C₄H₄O₂N₂ molecules whose atoms are bonded differently, lies 225 meV per atom below the crystal."]}, "run_times": {"this_property": ["r²SCAN+rVV10 single point with electric field gradients (48 atoms, 90 k-points): 21 s on 16 vCPUs (Intel Xeon).", "r²SCAN+rVV10 single point (48 atoms, 90 k-points): 23 s on 16 vCPUs (Intel Xeon).", "Together these used 12 vCPU-minutes."]}}